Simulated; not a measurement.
{"formula": "Rb2Mn(SeO4)2·6H2O", "space_group": "P2_1/c", "property": "refractive index and optical absorption", "method": {"name": "r²SCAN+U by independent particles, moved to HSE06's gap, without excitons, local fields, phonons or spin–orbit coupling", "program": "dft", "known_error": "We have no test on magnets, and in our tests on 54 other crystals with direct gaps over 1.2 eV, it missed the refractive index measured below the gap by 3% on average."}, "notes": ["In a magnet one shift for all transitions is crude, and those within an ion's own shell, which colour many such crystals, are missing.", "The onsets share the error of HSE06's gap. We have no test on such salts of divalent manganese, and in our tests on ten ionic halides without moments, to which it gave 4 to 6 eV, HSE06 was 1.1 to 2.6 eV narrower than the measured band gap.", "The remaining notes are on the crystal's structure and ground state.", "In our tests on oxides of divalent Mn or Ni, the gap in r²SCAN with a U was mostly too narrow, by up to 1.8 eV.", "r²SCAN+U can choose the wrong magnetic order, or give one to a crystal that really has none."], "caution": "Some of these results are doubtful; see the notes after them.", "values": {"refractive_index_at_long_wavelengths": 1.55, "electronic_permittivity": 2.39, "refractive_index_at_589_nm": 1.56, "refractive_index_at_589_nm_by_polarisation": {"nearly perpendicular to the bc plane": 1.55, "along b": 1.56, "at 5° from c": 1.56}, "birefringence_at_long_wavelengths": 0.01, "birefringence_at_589_nm": 0.01, "abbe_number": 60, "onset_of_direct_absorption_at_1_per_μm_eV": 6.69, "onset_above_band_gap_eV": 2.5, "onset_of_direct_absorption_at_10_per_μm_eV": 7.25, "direct_absorption_at_589_nm_per_μm": 0, "efficiency_of_an_ideal_solar_cell_0.5_μm_thick_by_direct_absorption_percent": 0.0}, "measured": ["Measured: size of the birefringence 0.0164 (monoclinic Tutton's salt, single crystal, at 589 nm)."], "structure": {"cell": {"a": 6.392, "b": 12.702, "c": 9.399, "beta": 104.88}, "sites": [["Rb", "4e", 0.3427, 0.156, 0.6361], ["Mn", "2a", 0, 0, 0], ["H", "4e", 0.0082, 0.6884, 0.6518], ["H", "4e", 0.0749, 0.5996, 0.7718], ["H", "4e", 0.0994, 0.1265, 0.2492], ["H", "4e", 0.3203, 0.0908, 0.2167], ["H", "4e", 0.3347, 0.643, 0.5244], ["H", "4e", 0.345, 0.5615, 0.4014], ["Se", "4e", 0.2713, 0.6357, 0.093], ["O", "4e", 0.0217, 0.1151, 0.826], ["O", "4e", 0.0397, 0.678, 0.12], ["O", "4e", 0.1706, 0.1126, 0.1704], ["O", "4e", 0.2293, 0.5661, 0.9411], ["O", "4e", 0.3017, 0.5695, 0.4938], ["O", "4e", 0.3997, 0.5605, 0.2315], ["O", "4e", 0.4294, 0.7368, 0.0847]], "relaxed_in": "r²SCAN+U (U = 1.7 eV on Mn)", "starting_structure": "a measured one from the Crystallography Open Database"}, "ground_state": {"method": "r²SCAN+U", "program": "dft", "energy_above_hull_meV_per_atom": 0, "magnetic_order": "ferromagnetic", "kind_of_order_is_decided_in_this_method": false}, "notes_on_the_results": {"notes": ["Every transition is moved up by 1.18 eV, which makes the least direct gap 4.23 eV, as in HSE06. The band gap in HSE06 is 4.20 eV, and without phonons nothing is absorbed between the two.", "The transition across r²SCAN+U's least direct gap, at Γ, is forbidden or nearly so: its Kane energy 2|p|²/m is under 0.01 eV. The first transition at that point whose mean Kane energy is 1 eV or more lies 2.81 eV higher.", "Direct absorption that is under 1 per μm, but can still matter in a thick piece, begins at the least direct gap of 4.23 eV.", "Some polarisation reaches 1 per μm at 5.84 eV, but from 5.90 to 6.65 eV none does, and only at 6.86 eV do they all. The first polarisation lies at 4° from c and the last at 21° from a, 58° apart. In between, the strongest absorption falls back to 0.05 per μm, at 5.99 eV.", "Up to 11 eV, the mean ε₂, smoothed by 0.1 eV, has peaks of 2.1 at 8.3 eV and 2.3 at 10.0 eV.", "A weaker band lies below the main absorption, and the onset at 1 per μm may be either's.", "The remaining notes are on the crystal's structure and ground state.", "The magnetic order is undecided, since the lowest states are too close to rank with confidence."]}, "run_times": {"this_property": ["HSE06 single point with band energies (62 atoms, 8 k-points, bands at 4 k-points, spin-polarised): 66 s on 32 vCPUs (AMD EPYC).", "r²SCAN+U single point with independent-particle optics (62 atoms, 48 k-points, 342 bands, k·p interpolation between the k-points, spin-polarised): 3.1 min on 16 vCPUs (AMD EPYC).", "r²SCAN+U single point with independent-particle optics (62 atoms, 48 k-points, 1 k-point for the optics, 102 empty bands, spin-polarised): 1.8 min on 16 vCPUs (AMD EPYC).", "Together these used 1.9 vCPU-hours."]}}